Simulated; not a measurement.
{"series": "Core levels after a step on hydroxylated monoclinic HfO₂(-111), with 2.3 terminal OH and 2.3 bridging OH per nm²: H₂O replaces one NEtMe of grafted Hf(NEtMe)₄", "what_changes": "the number of ligands lost to the surface before", "about": "These values are gathered from the members' own records, and the series may have further members that aren't given here. A pair of members is compared in the methods that have both. The methods disagree on it if two put it in opposite orders, each by more than any stated margin, and it's otherwise too close to tell if one is within that margin. Signs are counted likewise. A percentage is null where the mean size is within the margin. Agreement between methods doesn't show that they're right.", "quantities": [{"quantity": "Hf 4f7/2 binding energy from the clean face's vacuum level, in eV", "methods_and_checks": ["Plane-wave PAW DFT in VASP 6.6.1, as the difference of total energies with and without a core hole, corrected on a surface for the hole's periodic images. Each functional takes the same structure, which r²SCAN+rVV10 in our DFT code relaxed, mostly from a learned potential's proposal. Each element's binding energies are tied to one measured line, so the functionals' agreement on their size shows little, and it's their changes between members that test them. The runs have a frozen core, and on our test molecules r²SCAN's 2p shifts of Al, Si, P and S were on average 6 to 7% larger than all-electron PySCF's, by up to 0.6 eV, and some metals' were off by as large a share or more. A small shift whose initial- and final-state parts nearly cancel can be off by a larger one. A member with unlike atoms of an element gives the sort that its note names. Unless the quantity names an element, that atom can be of another element from one member to the next, as the one that binds comes first. Outside metals each face has its own zero, its vacuum level, so a change of binding energy between faces includes that of their potentials, and spectra wouldn't show it as it stands. Members can differ in their site and coverage, and their own records have the known errors."], "members": [{"member": "1", "note": "4f7/2 of Hf in C6H17HfN2O, bonded to 2 N and O, and to 2 O of the surface; its sort is unchecked against measurements", "r²SCAN": 20.81, "HSE06": 20.79, "PBEsol": 20.49}, {"member": "2", "note": "4f7/2 of Hf in C3H9HfNO, bonded to N and O, and to 3 O of the surface; its sort is unchecked against measurements", "r²SCAN": 20.81, "HSE06": 20.8, "PBEsol": 20.49}], "agreement": {"margin": 0.1, "all methods": {"on_each_member's_sign": {"agree": 2, "disagree": 0}, "on_each_pair's_order": {"agree": 0, "disagree": 0, "too_close_to_tell": 1}}, "HSE06 against r²SCAN": {"on_each_member's_sign": {"agree": 2, "disagree": 0}, "on_each_pair's_order": {"agree": 0, "disagree": 0, "too_close_to_tell": 1}, "mean_difference": -0.015, "mean_absolute_difference_as_percent_of_the_mean_size": 0.1, "mean_absolute_difference_in_changes_between_members_as_percent_of_their_mean_size": null}, "PBEsol against r²SCAN": {"on_each_member's_sign": {"agree": 2, "disagree": 0}, "on_each_pair's_order": {"agree": 0, "disagree": 0, "too_close_to_tell": 1}, "mean_difference": -0.32, "mean_absolute_difference_as_percent_of_the_mean_size": 1.5, "mean_absolute_difference_in_changes_between_members_as_percent_of_their_mean_size": null}}}, {"quantity": "O 1s binding energy from the clean face's vacuum level, in eV", "methods_and_checks": ["Plane-wave PAW DFT in VASP 6.6.1, as the difference of total energies with and without a core hole, corrected on a surface for the hole's periodic images. Each functional takes the same structure, which r²SCAN+rVV10 in our DFT code relaxed, mostly from a learned potential's proposal. Each element's binding energies are tied to one measured line, so the functionals' agreement on their size shows little, and it's their changes between members that test them. The runs have a frozen core, and on our test molecules r²SCAN's 2p shifts of Al, Si, P and S were on average 6 to 7% larger than all-electron PySCF's, by up to 0.6 eV, and some metals' were off by as large a share or more. A small shift whose initial- and final-state parts nearly cancel can be off by a larger one. A member with unlike atoms of an element gives the sort that its note names. Unless the quantity names an element, that atom can be of another element from one member to the next, as the one that binds comes first. Outside metals each face has its own zero, its vacuum level, so a change of binding energy between faces includes that of their potentials, and spectra wouldn't show it as it stands. Members can differ in their site and coverage, and their own records have the known errors."], "members": [{"member": "1", "note": "1s of O in C6H17HfN2O, bonded to H and Hf, and to Hf of the surface; its sort is unchecked against measurements", "r²SCAN": 537.32, "HSE06": 537.33, "PBEsol": 537.29}, {"member": "2", "note": "1s of O in C3H9HfNO, bonded to H and Hf, and to Hf of the surface; its sort is unchecked against measurements", "r²SCAN": 536.63, "HSE06": 536.64, "PBEsol": 536.63}], "agreement": {"margin": 0.1, "all methods": {"on_each_member's_sign": {"agree": 2, "disagree": 0}, "on_each_pair's_order": {"agree": 1, "disagree": 0}}, "HSE06 against r²SCAN": {"on_each_member's_sign": {"agree": 2, "disagree": 0}, "on_each_pair's_order": {"agree": 1, "disagree": 0}, "mean_difference": 0.01, "mean_absolute_difference_as_percent_of_the_mean_size": 0.0, "mean_absolute_difference_in_changes_between_members_as_percent_of_their_mean_size": 0.0}, "PBEsol against r²SCAN": {"on_each_member's_sign": {"agree": 2, "disagree": 0}, "on_each_pair's_order": {"agree": 1, "disagree": 0}, "mean_difference": -0.015, "mean_absolute_difference_as_percent_of_the_mean_size": 0.0, "mean_absolute_difference_in_changes_between_members_as_percent_of_their_mean_size": 4.3}}}, {"quantity": "N 1s binding energy from the clean face's vacuum level, in eV", "methods_and_checks": ["Plane-wave PAW DFT in VASP 6.6.1, as the difference of total energies with and without a core hole, corrected on a surface for the hole's periodic images. Each functional takes the same structure, which r²SCAN+rVV10 in our DFT code relaxed, mostly from a learned potential's proposal. Each element's binding energies are tied to one measured line, so the functionals' agreement on their size shows little, and it's their changes between members that test them. The runs have a frozen core, and on our test molecules r²SCAN's 2p shifts of Al, Si, P and S were on average 6 to 7% larger than all-electron PySCF's, by up to 0.6 eV, and some metals' were off by as large a share or more. A small shift whose initial- and final-state parts nearly cancel can be off by a larger one. A member with unlike atoms of an element gives the sort that its note names. Unless the quantity names an element, that atom can be of another element from one member to the next, as the one that binds comes first. Outside metals each face has its own zero, its vacuum level, so a change of binding energy between faces includes that of their potentials, and spectra wouldn't show it as it stands. Members can differ in their site and coverage, and their own records have the known errors."], "members": [{"member": "1", "note": "1s of N in C6H17HfN2O, bonded to 2 C and Hf, and to Hf of the surface; its sort is unchecked against measurements", "r²SCAN": 403.03, "HSE06": 403.14, "PBEsol": 403.17}, {"member": "2", "note": "1s of N in C3H9HfNO, bonded to 2 C and Hf; its sort is unchecked against measurements", "r²SCAN": 402.69, "HSE06": 402.75, "PBEsol": 402.84}], "agreement": {"margin": 0.1, "all methods": {"on_each_member's_sign": {"agree": 2, "disagree": 0}, "on_each_pair's_order": {"agree": 1, "disagree": 0}}, "HSE06 against r²SCAN": {"on_each_member's_sign": {"agree": 2, "disagree": 0}, "on_each_pair's_order": {"agree": 1, "disagree": 0}, "mean_difference": 0.085, "mean_absolute_difference_as_percent_of_the_mean_size": 0.0, "mean_absolute_difference_in_changes_between_members_as_percent_of_their_mean_size": 14.7}, "PBEsol against r²SCAN": {"on_each_member's_sign": {"agree": 2, "disagree": 0}, "on_each_pair's_order": {"agree": 1, "disagree": 0}, "mean_difference": 0.145, "mean_absolute_difference_as_percent_of_the_mean_size": 0.0, "mean_absolute_difference_in_changes_between_members_as_percent_of_their_mean_size": 2.9}}}, {"quantity": "C 1s binding energy from the clean face's vacuum level, in eV", "methods_and_checks": ["Plane-wave PAW DFT in VASP 6.6.1, as the difference of total energies with and without a core hole, corrected on a surface for the hole's periodic images. Each functional takes the same structure, which r²SCAN+rVV10 in our DFT code relaxed, mostly from a learned potential's proposal. Each element's binding energies are tied to one measured line, so the functionals' agreement on their size shows little, and it's their changes between members that test them. The runs have a frozen core, and on our test molecules r²SCAN's 2p shifts of Al, Si, P and S were on average 6 to 7% larger than all-electron PySCF's, by up to 0.6 eV, and some metals' were off by as large a share or more. A small shift whose initial- and final-state parts nearly cancel can be off by a larger one. A member with unlike atoms of an element gives the sort that its note names. Unless the quantity names an element, that atom can be of another element from one member to the next, as the one that binds comes first. Outside metals each face has its own zero, its vacuum level, so a change of binding energy between faces includes that of their potentials, and spectra wouldn't show it as it stands. Members can differ in their site and coverage, and their own records have the known errors."], "members": [{"member": "1", "note": "1s of C in C6H17HfN2O, bonded to 3 H and N; its sort is unchecked against measurements", "r²SCAN": 290.75, "HSE06": 290.79, "PBEsol": 290.71}, {"member": "2", "note": "1s of C in C3H9HfNO, bonded to 2 H, N and C; its sort is unchecked against measurements", "r²SCAN": 290.78, "HSE06": 290.82, "PBEsol": 290.77}], "agreement": {"margin": 0.1, "all methods": {"on_each_member's_sign": {"agree": 2, "disagree": 0}, "on_each_pair's_order": {"agree": 0, "disagree": 0, "too_close_to_tell": 1}}, "HSE06 against r²SCAN": {"on_each_member's_sign": {"agree": 2, "disagree": 0}, "on_each_pair's_order": {"agree": 0, "disagree": 0, "too_close_to_tell": 1}, "mean_difference": 0.04, "mean_absolute_difference_as_percent_of_the_mean_size": 0.0, "mean_absolute_difference_in_changes_between_members_as_percent_of_their_mean_size": null}, "PBEsol against r²SCAN": {"on_each_member's_sign": {"agree": 2, "disagree": 0}, "on_each_pair's_order": {"agree": 0, "disagree": 0, "too_close_to_tell": 1}, "mean_difference": -0.025, "mean_absolute_difference_as_percent_of_the_mean_size": 0.0, "mean_absolute_difference_in_changes_between_members_as_percent_of_their_mean_size": null}}}, {"quantity": "shift from the substrate's own line, of a surface atom that the species has changed, in eV", "methods_and_checks": ["Plane-wave PAW DFT in VASP 6.6.1, as the difference of total energies with and without a core hole, corrected on a surface for the hole's periodic images. Each functional takes the same structure, which r²SCAN+rVV10 in our DFT code relaxed, mostly from a learned potential's proposal. Each element's binding energies are tied to one measured line, so the functionals' agreement on their size shows little, and it's their changes between members that test them. The runs have a frozen core, and on our test molecules r²SCAN's 2p shifts of Al, Si, P and S were on average 6 to 7% larger than all-electron PySCF's, by up to 0.6 eV, and some metals' were off by as large a share or more. A small shift whose initial- and final-state parts nearly cancel can be off by a larger one. A member with unlike atoms of an element gives the sort that its note names. Unless the quantity names an element, that atom can be of another element from one member to the next, as the one that binds comes first. Outside metals each face has its own zero, its vacuum level, so a change of binding energy between faces includes that of their potentials, and spectra wouldn't show it as it stands. Members can differ in their site and coverage, and their own records have the known errors."], "members": [{"member": "1", "note": "4f7/2 of surface Hf bonded to 6 O, and to O of the species; its sort is unchecked against measurements", "r²SCAN": 0.15, "HSE06": 0.17, "PBEsol": 0.13}, {"member": "2", "note": "4f7/2 of surface Hf bonded to 6 O, and to O of the species; its sort is unchecked against measurements", "r²SCAN": 0.1, "HSE06": 0.12, "PBEsol": 0.07}], "agreement": {"margin": 0.1, "all methods": {"on_each_member's_sign": {"agree": 1, "disagree": 0, "too_close_to_tell": 1}, "on_each_pair's_order": {"agree": 0, "disagree": 0, "too_close_to_tell": 1}}, "HSE06 against r²SCAN": {"on_each_member's_sign": {"agree": 1, "disagree": 0, "too_close_to_tell": 1}, "on_each_pair's_order": {"agree": 0, "disagree": 0, "too_close_to_tell": 1}, "mean_difference": 0.02, "mean_absolute_difference_as_percent_of_the_mean_size": 16.0, "mean_absolute_difference_in_changes_between_members_as_percent_of_their_mean_size": null}, "PBEsol against r²SCAN": {"on_each_member's_sign": {"agree": 1, "disagree": 0, "too_close_to_tell": 1}, "on_each_pair's_order": {"agree": 0, "disagree": 0, "too_close_to_tell": 1}, "mean_difference": -0.025, "mean_absolute_difference_as_percent_of_the_mean_size": 20.0, "mean_absolute_difference_in_changes_between_members_as_percent_of_their_mean_size": null}}}]}